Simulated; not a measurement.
{"material": "amorphous SiO₂/largely crystalline HfO₂ with an oxide layer of 75% Ba and 25% Tb", "family": "dipole layers between amorphous silica and largely crystalline hafnia", "design": {"dopant": "Tb", "codopant": "Ba", "share": 75}, "added_cations_1e14_per_cm2": {"Ba": 5.44, "Tb": 1.81}, "method": "Learned potentials made this structure. NEP89 quenched the two films, and PET-MAD relaxed them, and then, with every mass set to 25 u, melted the middle of the stack at 5000 K, held it at 3200 K for 4.5 ps, cooled it to 1400 K in 9 ps and then to 100 K, and relaxed it. r²SCAN in our DFT code at 500 eV (PAW, Γ point, dipole correction) then relaxed it for up to 12 steps, towards 0.12 eV/Å. Atoms tagged 0 stayed where the potentials put them, and those tagged 2 moved as one body. The undoped stacks' and crystalline oxides' values were calculated beforehand in our DFT code, with the same PAW files. A threshold shift is the vacuum step of a blank, which is the same stack with a layer of HfO₂, less this stack's. The learned potential is poor for open 4f shells, so it melted Y in place of Tb, and only the DFT relaxation tells the two apart. There Tb is trivalent, with its 4f electrons held in the core, so their levels are left out of the gap.", "check_against_measurements": "This method missed its check: for six elements, differences between mean shifts were 0.32 V off, where 0.25 was allowed and predicting no change gives 0.44. That supports a large change's direction, and not its size. The other quantities are unchecked. No measured shift was compared for Ba. No measured shift was compared for Tb.", "limits": "There is no silicon channel, gate metal or fixed charge, and the layer was put at the interface by hand. The potentials have no explicit long-range electrostatics. PET-MAD's energies favour large dipoles more than r²SCAN's do, so it probably exaggerates differences between layers. The slab's free faces can set its gap. The melt's height is fixed by an assumed volume for each oxide, which the added thickness mostly repeats.", "note": "This is one small glass. Its step scatters from glass to glass by 0.6 to 1.2 V, depending on the layer, so only the mean of many is a prediction. A state's shares are as our DFT code divides it among the atoms, and another division would give other shares.", "caution": "Some of these results are doubtful; see the notes after them.", "zero_of_the_shifts": "The blank only adds HfO₂ to HfO₂, which should shift nothing, yet its vacuum step lies 0.26 ± 0.05 V from that of the stack with no layer, for an unknown cause. So the zero of these shifts is unsure by about that much, and those from the blank were mostly more negative than the measured ones.", "threshold_shift_of_all_cells_V": {"mean": -1.059, "standard_error": 0.084, "cells": 127, "mean_from_the_stack_with_no_layer": -0.798}, "r2SCAN": {"vacuum_step_hafnia_less_silica_eV": -0.742, "slab_gap_eV": 4.399, "highest_filled_state_shares": {"O": 0.95, "Si": 0.02, "Hf": 0.0, "Ba": 0.01, "Tb": 0.01}, "lowest_empty_state_shares": {"O": 0.46, "Si": 0.02, "Hf": 0.32, "Ba": 0.19, "Tb": 0.01}, "threshold_shift_V": -0.885, "largest_force_left_eV_per_angstrom": 0.093, "dopants": {"Ba": {"effective_coordination_number": 5.38, "oxygen_bond_angstrom": 2.667, "share_of_its_oxygens_on_Si": 0.71, "share_of_its_oxygens_on_Hf": 0.42}, "Tb": {"effective_coordination_number": 5.71, "oxygen_bond_angstrom": 2.274, "share_of_its_oxygens_on_Si": 0.5, "share_of_its_oxygens_on_Hf": 0.67}}, "Si_O_Si_bridges": 42, "oxygens_on_one_Si": 13, "O_O_bonds": 0}, "structure_from_the_learned_potentials": {"cell_angstrom": [10.5, 10.5, 30.0], "elements": "O O O Si O Si Si Si O O O O O O Si O Si Si O O O O O O Si O Si O O Si Si Si O Si O O O Si Si O O O O O O O O Si O O O Si O Si O O O O O O Si O Si O Si O Si O Si O Si O O O O O O O Hf O O O O O O Hf Hf Hf O Hf O Hf O O Hf O O O O O O O O O O Hf O O Hf O O O O Hf O Hf Hf O O O O Hf O Hf O O Hf O O O Hf Hf O O Hf Hf Hf Hf O Hf Hf O O Hf O O Ba Ba Tb O O O Ba O Ba O Tb O Ba O Ba", "tags": "10100011111111100111100011000101010111110011101110101110000000100111000011211211212212221111122212121121122211221111222221211221111121222221222111111111111111111", "positions_angstrom": [[5.058, 8.047, 11.653], [4.009, 0.845, 6.046], [1.126, 1.491, 16.595], [4.506, 9.771, 6.161], [3.148, 3.468, 6.514], [2.521, 4.906, 7.11], [3.234, 5.096, 10.064], [9.319, 2.939, 9.556], [5.262, 10.451, 12.565], [9.794, 6.452, 11.567], [7.152, 1.714, 12.621], [2.213, 10.114, 15.057], [1.832, 5.624, 10.658], [7.363, 6.08, 15.022], [5.556, 1.562, 12.335], [4.399, 2.02, 8.406], [7.486, 9.611, 6.353], [3.905, 2.117, 9.972], [4.732, 2.301, 13.44], [2.664, 1.226, 10.576], [7.486, 9.083, 12.113], [7.993, 0.663, 6.211], [10.472, 0.589, 6.596], [8.596, 8.468, 5.938], [6.011, 9.374, 11.608], [7.2, 6.68, 11.164], [9.773, 7.464, 6.494], [3.448, 8.718, 5.45], [9.188, 4.302, 8.624], [6.573, 4.695, 14.435], [3.411, 1.947, 7.109], [8.483, 7.61, 11.703], [0.634, 7.739, 5.605], [1.272, 1.912, 11.369], [2.069, 1.305, 7.767], [3.623, 0.281, 17.149], [1.52, 7.072, 12.859], [7.98, 7.594, 14.951], [0.914, 6.764, 11.42], [9.377, 2.837, 13.216], [2.666, 6.396, 6.402], [0.243, 10.16, 8.991], [9.074, 8.558, 10.432], [3.363, 3.556, 10.41], [8.71, 7.63, 13.47], [9.349, 5.873, 6.421], [5.895, 9.869, 10.069], [2.525, 0.84, 16.045], [1.075, 8.05, 10.372], [8.902, 1.745, 8.49], [5.274, 1.909, 10.802], [9.834, 4.478, 7.135], [4.577, 5.711, 10.761], [8.066, 3.091, 12.37], [0.273, 2.598, 10.22], [1.863, 9.152, 7.29], [10.144, 7.732, 8.071], [6.03, 9.548, 5.58], [9.42, 3.087, 6.33], [0.948, 4.583, 7.284], [9.185, 1.55, 6.889], [3.348, 5.159, 8.467], [5.672, 6.875, 10.652], [7.209, 9.273, 7.915], [2.166, 7.961, 6.176], [8.252, 3.167, 10.758], [10.35, 8.63, 9.437], [6.933, 3.571, 15.491], [1.078, 0.036, 7.652], [4.611, 9.432, 7.759], [5.838, 8.989, 8.713], [5.655, 7.423, 9.102], [3.009, 4.346, 20.455], [5.718, 5.752, 18.723], [1.7, 4.263, 24.498], [8.31, 0.553, 16.137], [8.61, 5.734, 19.702], [4.139, 0.754, 24.548], [7.198, 2.249, 20.383], [0.903, 5.92, 18.631], [1.735, 2.517, 22.541], [0.658, 0.58, 12.032], [1.699, 0.763, 24.494], [6.952, 7.758, 24.498], [5.743, 0.842, 20.862], [5.577, 4.258, 23.024], [0.329, 4.26, 23.022], [8.245, 6.006, 24.122], [3.084, 0.846, 20.515], [1.86, 2.477, 20.388], [3.19, 2.515, 18.635], [1.904, 3.567, 16.978], [6.015, 4.183, 20.844], [4.142, 4.256, 24.548], [5.576, 0.756, 23.025], [9.39, 0.759, 24.55], [9.752, 10.142, 18.085], [1.737, 9.508, 22.54], [6.02, 7.737, 20.956], [9.393, 4.258, 24.548], [10.246, 3.995, 16.936], [3.171, 7.335, 20.407], [9.708, 2.511, 22.732], [3.456, 4.82, 17.541], [9.144, 7.914, 16.077], [8.243, 9.506, 24.124], [9.713, 9.511, 22.734], [4.46, 2.506, 22.735], [9.991, 9.676, 20.06], [8.149, 8.564, 19.277], [6.987, 6.009, 22.539], [9.711, 6.009, 22.729], [0.43, 4.292, 20.87], [4.43, 0.841, 18.944], [0.406, 7.851, 20.93], [7.997, 9.426, 17.273], [8.242, 2.508, 24.125], [4.462, 9.505, 22.732], [6.988, 9.503, 22.541], [6.952, 4.26, 24.495], [1.701, 7.757, 24.492], [6.843, 6.016, 20.347], [1.738, 6.005, 22.536], [9.955, 4.501, 18.974], [3.169, 2.328, 15.627], [4.462, 6.006, 22.732], [0.326, 0.762, 23.025], [8.545, 2.932, 19.08], [4.508, 9.427, 19.632], [1.409, 9.403, 19.175], [6.607, 9.527, 20.223], [2.716, 9.255, 20.598], [9.393, 7.756, 24.544], [0.728, 2.801, 18.811], [0.329, 7.757, 23.02], [5.58, 7.756, 23.025], [2.993, 6.005, 24.12], [2.992, 2.508, 24.123], [4.142, 7.755, 24.548], [4.498, 4.136, 19.108], [2.993, 9.505, 24.122], [6.985, 2.507, 22.542], [6.949, 0.757, 24.495], [1.72, 6.077, 20.449], [7.226, 4.377, 12.942], [1.873, 4.661, 15.317], [2.573, 9.449, 12.551], [1.061, 8.252, 16.996], [3.206, 3.793, 13.837], [6.407, 10.299, 18.203], [6.841, 8.604, 15.561], [5.757, 2.47, 18.85], [4.938, 6.652, 16.51], [8.232, 0.444, 20.424], [10.127, 5.035, 14.246], [1.747, 2.98, 12.487], [9.62, 1.816, 17.394], [5.011, 5.12, 14.36], [5.85, 1.423, 15.752], [0.43, 0.785, 20.911], [9.285, 0.227, 13.578]]}, "structure_after_r2SCAN": {"cell_angstrom": [10.5, 10.5, 30.0], "elements": "O O O Si O Si Si Si O O O O O O Si O Si Si O O O O O O Si O Si O O Si Si Si O Si O O O Si Si O O O O O O O O Si O O O Si O Si O O O O O O Si O Si O Si O Si O Si O Si O O O O O O O Hf O O O O O O Hf Hf Hf O Hf O Hf O O Hf O O O O O O O O O O Hf O O Hf O O O O Hf O Hf Hf O O O O Hf O Hf O O Hf O O O Hf Hf O O Hf Hf Hf Hf O Hf Hf O O Hf O O Ba Ba Tb O O O Ba O Ba O Tb O Ba O Ba", "tags": "10100011111111100111100011000101010111110011101110101110000000100111000011211211212212221111122212121121122211221111222221211221111121222221222111111111111111111", "positions_angstrom": [[5.141, 7.915, 11.675], [4.009, 0.845, 6.046], [0.741, 1.555, 16.1], [4.506, 9.771, 6.161], [3.148, 3.468, 6.514], [2.521, 4.906, 7.11], [3.305, 5.057, 10.062], [9.34, 2.934, 9.535], [5.29, 10.334, 12.564], [9.883, 6.393, 11.428], [7.202, 1.522, 12.534], [1.816, 10.123, 14.662], [1.948, 5.609, 10.717], [7.571, 5.794, 15.085], [5.612, 1.428, 12.267], [4.399, 2.02, 8.406], [7.486, 9.611, 6.353], [3.945, 2.088, 9.966], [4.743, 2.21, 13.301], [2.684, 1.203, 10.493], [7.539, 8.951, 12.099], [7.993, 0.663, 6.211], [10.472, 0.589, 6.596], [8.596, 8.468, 5.938], [6.064, 9.261, 11.631], [7.282, 6.559, 11.039], [9.773, 7.464, 6.494], [3.448, 8.718, 5.45], [9.188, 4.302, 8.624], [6.819, 4.393, 14.584], [3.411, 1.947, 7.109], [8.527, 7.497, 11.629], [0.634, 7.739, 5.605], [1.253, 1.859, 11.238], [2.069, 1.305, 7.767], [3.179, 0.191, 16.803], [1.514, 7.183, 12.79], [7.953, 7.36, 14.837], [0.979, 6.778, 11.351], [9.449, 2.563, 13.208], [2.666, 6.396, 6.402], [0.243, 10.16, 8.991], [9.13, 8.524, 10.43], [3.445, 3.529, 10.451], [8.674, 7.342, 13.352], [9.349, 5.873, 6.421], [5.904, 9.798, 10.104], [2.142, 0.827, 15.681], [1.152, 8.019, 10.262], [8.902, 1.745, 8.49], [5.319, 1.787, 10.74], [9.834, 4.478, 7.135], [4.678, 5.622, 10.72], [8.14, 2.87, 12.383], [0.341, 2.63, 10.083], [1.863, 9.152, 7.29], [10.144, 7.732, 8.071], [6.03, 9.548, 5.58], [9.42, 3.087, 6.33], [0.948, 4.583, 7.284], [9.185, 1.55, 6.889], [3.348, 5.159, 8.467], [5.745, 6.801, 10.61], [7.209, 9.273, 7.915], [2.166, 7.961, 6.176], [8.331, 3.101, 10.784], [10.379, 8.626, 9.42], [7.353, 3.213, 15.524], [1.078, 0.036, 7.652], [4.611, 9.432, 7.759], [5.838, 8.989, 8.713], [5.655, 7.423, 9.102], [2.69, 4.269, 20.108], [5.456, 5.647, 18.341], [1.386, 4.21, 24.085], [7.932, 0.397, 15.657], [8.323, 5.744, 19.308], [3.825, 0.7, 24.134], [6.873, 2.209, 19.953], [0.614, 5.878, 18.252], [1.421, 2.463, 22.128], [0.625, 0.491, 11.769], [1.385, 0.709, 24.081], [6.637, 7.704, 24.085], [5.399, 0.801, 20.441], [5.262, 4.204, 22.611], [0.014, 4.206, 22.609], [7.93, 5.953, 23.709], [2.705, 0.765, 20.116], [1.474, 2.411, 19.964], [2.839, 2.473, 18.261], [1.63, 3.559, 16.65], [5.706, 4.115, 20.444], [3.827, 4.202, 24.135], [5.262, 0.702, 22.612], [9.075, 0.705, 24.137], [9.369, 10.354, 17.714], [1.423, 9.454, 22.127], [5.729, 7.68, 20.526], [9.078, 4.204, 24.135], [10.057, 4.103, 16.503], [2.875, 7.268, 19.906], [9.394, 2.457, 22.319], [3.149, 4.824, 17.278], [9.083, 7.949, 15.866], [7.929, 9.452, 23.71], [9.399, 9.458, 22.321], [4.146, 2.452, 22.322], [9.653, 9.722, 19.588], [7.912, 8.572, 18.93], [6.672, 5.955, 22.126], [9.397, 5.955, 22.316], [0.09, 4.233, 20.454], [4.045, 0.763, 18.589], [0.212, 7.826, 20.522], [7.761, 9.388, 16.923], [7.928, 2.454, 23.712], [4.147, 9.451, 22.319], [6.673, 9.449, 22.128], [6.637, 4.206, 24.082], [1.387, 7.703, 24.079], [6.555, 5.955, 19.958], [1.423, 5.951, 22.123], [9.642, 4.484, 18.568], [2.92, 2.265, 15.31], [4.147, 5.952, 22.319], [0.011, 0.708, 22.612], [8.18, 2.948, 18.628], [4.158, 9.366, 19.248], [1.066, 9.395, 18.716], [6.281, 9.486, 19.82], [2.322, 9.16, 20.185], [9.079, 7.702, 24.132], [0.359, 2.769, 18.37], [0.014, 7.704, 22.607], [5.265, 7.702, 22.612], [2.678, 5.952, 23.707], [2.677, 2.454, 23.71], [3.827, 7.702, 24.136], [4.188, 4.067, 18.776], [2.678, 9.451, 23.709], [6.671, 2.453, 22.129], [6.634, 0.703, 24.082], [1.446, 6.003, 20.054], [7.345, 4.155, 13.021], [1.861, 4.714, 15.013], [2.61, 9.483, 12.296], [1.007, 8.066, 16.647], [3.231, 3.746, 13.636], [6.092, 10.198, 17.803], [6.684, 8.251, 15.332], [5.408, 2.383, 18.422], [4.675, 6.606, 16.206], [7.884, 0.438, 20.04], [10.172, 4.93, 13.879], [1.696, 2.901, 12.381], [9.116, 2.001, 16.737], [5.225, 4.679, 14.599], [5.561, 1.412, 15.645], [0.094, 0.78, 20.505], [9.477, -0.033, 13.52]]}, "notes_on_the_results": {"known_limit": "Where our DFT code holds a lanthanide's 4f shell in the core, it uses pslibrary's PAW files with an added f projector. That projector was set by agreement with VASP, so a repeat in VASP isn't wholly independent. "}, "run_times": ["melt and quench of 2 cells with the learned potential PET-MAD, 64 runs (161 atoms): 2,252 to 5,806 s each on 4 vCPUs (AMD EPYC, Intel Xeon).", "r²SCAN relaxation in our DFT code, 127 runs (161 atoms): 147 to 1,047 s each on 16 vCPUs (AMD EPYC, Intel Xeon).", "HSE06 single point in our DFT code, 4 runs (161 atoms): 501 to 868 s each on 16 vCPUs (AMD EPYC, Intel Xeon)."]}